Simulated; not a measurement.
{"formula": "BaSnBi", "space_group": "Immm", "property": "Mössbauer parameters", "of": {"nucleus": "119Sn"}, "method": {"name": "r²SCAN+rVV10", "program": "dft", "known_error": "In our tests its isomer shifts missed 27 measured ones by 0.12 mm/s on average, and its splittings were typically a quarter off, and too large for tin(II)."}, "notes": ["The parameters are for atoms at rest. Velocities are for the γ ray of 23.87 keV. The splitting has the sign of eQVzz, for the excited level's tabulated quadrupole moment Q of −132 mb (Stone, IAEA, INDC(NDS)-0833, 2021).", "The isomer shift is against CaSnO₃ or SnO₂, from the density at the nucleus by a straight line that is fitted to the measured shifts of 27 sites. How well it ranks similar crystals hasn't been tested.", "Spin–orbit coupling is left out, which can move the gradients at and beside Sn and Bi. In our tests it moved some heavy elements' by next to nothing, and Bi's in Bi₂Se₃ by over half.", "Where the asymmetry is near 1, the signs and Vzz's axis say little."], "structure": {"cell": {"a": 5.26, "b": 9.016, "c": 9.546}, "sites": [["Ba", "4i", 0, 0, 0.2461], ["Sn", "4g", 0, 0.3415, 0], ["Bi", "4h", 0, 0.3249, 0.5]], "relaxed_in": "r²SCAN+rVV10", "starting_structure": "a calculated one from the Alexandria database"}, "values": {"sites": {"Sn": {"isomer_shift_mm_per_s": 2.45, "quadrupole_splitting_mm_per_s": 0.9, "Vzz_1e21_V_per_m2": -9.79, "asymmetry": 0.81, "Vzz_axis": "along c"}}}, "ground_state": {"method": "r²SCAN+rVV10", "program": "dft", "energy_above_hull_meV_per_atom": 83, "magnetic_order": "none"}, "notes_on_the_results": {"notes": ["By Löwdin's projections, Sn's valence shell holds 1.52 s and 2.70 p electrons, of which the p orbital along the axis of Vzz holds 1.05 electrons, and the two across it 0.83 each on average. These counts move charge from anions to cations, so they compare only between sites with like neighbours, and to about 0.03 electron. In our tests such counts followed large changes of a gradient, but not always those of about 10%. In a few test crystals an s electron was worth about +3.6 mm/s of shift, and a p electron −0.4."]}, "run_times": {"this_property": ["r²SCAN+rVV10 single point with electric field gradients, 2 runs (6 atoms): 22 s (864 k-points) and 49 s (2,048 k-points) on 16 vCPUs (Intel Xeon).", "r²SCAN+rVV10 single point (6 atoms, 500 k-points): 31 s on 4 vCPUs (Intel Xeon).", "Together these used 21 vCPU-minutes."]}}